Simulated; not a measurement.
{"formula": "CaSi2O5", "space_group": "C2/c", "property": "the elastic constants, and the bulk, shear and Young's moduli", "method": {"name": "small strains, starting from the crystal as relaxed in vdW-DF2", "program": "VASP 6.6.1", "run_in": "vdW-DF2", "as_run": ["VASP strained the relaxed crystal, in vdW-DF2."], "by_quantity": ["bulk modulus: vdW-DF2, Hill's mean"], "in_general": "The cell is strained slightly along each independent direction, its atoms are relaxed, and the elastic constants are read from the stresses, in the ground state's own method and magnetic order. The moduli are Hill's means for a dense polycrystal at 0 K. They say how a perfect crystal gives at first, and nothing of when it yields or breaks. Our DFT code, VASP or ABINIT gives the forces and stresses, and our own scripts fit the constants to them. Outside our DFT code they also relax the atoms, and they correct VASP's stress for its cutoff."}, "notes": ["VASP strained the relaxed crystal, in vdW-DF2."], "caution": "Some of these results are doubtful; see the notes after them.", "values": {"bulk_modulus_in_GPa": 155, "shear_modulus_in_GPa": 68, "Young's_modulus_in_GPa": 179}, "structure": {"cell": {"a": 6.49, "b": 8.573, "c": 6.671, "beta": 113.41}, "sites": [["Ca", "4e", 0, 0.3284, 0.25], ["Si", "4a", 0, 0, 0], ["Si", "4e", 0, 0.6848, 0.25], ["O", "4e", 0, 0.06, 0.25], ["O", "8f", 0.0953, 0.2017, 0.6041], ["O", "8f", 0.1955, 0.4342, 0.9121]], "relaxed_in": "vdW-DF2", "starting_structure": "a guess that was made from an entry of the Crystallography Open Database, and that a learned potential may have relaxed"}, "notes_on_the_results": {"notes": ["Elastic constants in GPa (atoms relaxed under strains of about 1%, x along a and y in the plane of a and b): C₁₁ = 234, C₁₂ = 80.6, C₁₃ = 80.5, C₂₂ = 359, C₂₃ = 100, C₃₃ = 329, C₄₄ = 25.7, C₅₅ = 93.0, C₆₆ = 83.0, C₁₅ = 36.2, C₂₅ = 9.7, C₃₅ = −5.4, C₄₆ = 20.8.", "A polycrystal, by Hill's mean: bulk modulus 155 GPa, shear modulus 68.4 GPa, Young's modulus 179 GPa, Poisson's ratio 0.31. The crystal is so anisotropic that the mean is only a rough guide, since Reuss's and Voigt's bounds put the shear modulus between 52.6 and 84.3 GPa."]}, "run_times": {"this_calculation": ["The learned potential PET-OMat, finite-difference Hessian to precondition DFT's relaxation, 9 runs (16 atoms): 10 to 13 s each on 4 vCPUs (AMD EPYC), summing to 1.7 min.", "VASP, vdW-DF2 relaxation in a fixed cell for the elastic constants, 9 runs (16 atoms, 120 k-points): from 76 s (2 steps) to 4.8 min (4 steps) on 32 vCPUs, summing to 27 min.", "Together these used 14 vCPU-hours."]}}